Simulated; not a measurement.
{"formula": "Al4GeO8", "space_group": "C2/m", "property": "point defect", "of": {"defect": "Sb on Ge's site"}, "method": {"name": "DD-RSH-CAM supercell at one k-point, with the atoms held where r²SCAN left them after a search in PBEsol, and corrected for its size", "program": "Our DFT code for the hybrid's energies, with VASP 6.6.1 for the search and the defect's orbitals, our DFT code for the band gap and the permittivities, and pydefect 0.10.1 for the correction", "known_error": "Seventeen donors' levels were 0.19 eV from measured ones on average, but the six deeper than 0.1 eV were 0.4 off and the worst 1.7. Those checks against measurement, and any on this hybrid's levels in the notes, took its energies from VASP, and weren't repeated with our DFT code's, which are used here."}, "notes": ["Charges from +1 to −1 were calculated, in a supercell of 104 atoms whose images lie 10.8 Å apart. There, at one mean-value k-point, away from Γ, VASP relaxed eleven defect structures with PBEsol, and then, with r²SCAN, the best at each charge that the defect held. A relaxation stops, often at its first step in the second functional, once it is predicted to gain under 4 meV more in the first or 8 meV in the second, and that gain is counted. One that runs out of steps may have up to 50 meV left. The size correction (after Kumagai and Oba) uses a static permittivity of 7.5 to 9.0 by axis.", "Only the nearest neighbours are listed, so longer bonds may be left out.", "In our tests on nine oxides of Zn, Cd or main-group metals, DD-RSH-CAM's gap was always wider than the measured one, by 0.7 eV on average. So this gap may be too wide, and levels may lie nearer one edge or both than is given.", "The remaining notes are on the crystal's structure and ground state.", "The gap in r²SCAN is typically 20 to 30% too narrow, by our tests."], "caution": "Some of these results are doubtful; see the notes after them.", "values": {"host_band_gap_eV": 8.14, "stable_charges": [1, -1], "transition_levels": [{"charges": "+1/-1", "above_valence_band_eV": 6.35, "below_conduction_band_eV": 1.79}]}, "structure": {"cell": {"a": 11.731, "b": 2.911, "c": 9.144, "beta": 124.61}, "sites": [["Al", "4i", 0.2396, 0, 0.6357], ["Al", "4i", 0.4622, 0, 0.2856], ["Ge", "2a", 0, 0, 0], ["O", "4i", 0.1072, 0, 0.69], ["O", "4i", 0.1651, 0, 0.2205], ["O", "4i", 0.3557, 0, 0.5403], ["O", "4i", 0.4386, 0, 0.0773]], "relaxed_in": "r²SCAN", "starting_structure": "a calculated one, made by putting other elements into a structure from the Materials Project or the Crystallography Open Database and relaxing it with the learned potential PET-OMat"}, "ground_state": {"method": "r²SCAN", "program": "our DFT code", "energy_above_hull_meV_per_atom": 16, "magnetic_order": "none"}, "notes_on_the_results": {"notes": ["VASP then ran DD-RSH-CAM on three of the defect's structures and on the perfect cell, with the atoms held. Those are the states that were stable in r²SCAN or might become so, and the hybrid hasn't tested any other charge. The valence-band top is the perfect cell's highest level, moved by r²SCAN's step from its k-point to the true top, and the gap of 8.1 eV is DD-RSH-CAM's by our DFT code. DD-RSH-CAM's share of exact exchange falls from 100% at short range to 33% at long range, which is the inverse of the crystal's electronic permittivity, and is half way between at 0.3 Å. Our DFT code then ran each of VASP's DD-RSH-CAM supercells again, with its own PAW files, starting from VASP's spins, and sought no other spin. The hybrid's energies and forces, the potentials for its size corrections and the perfect cell's levels are all our DFT code's. VASP's runs give only the shapes and heights of the defect's orbitals, which decide whether a state counts, and the atoms' shares of the spin.", "As the Fermi level rises through the gap, the defect's charge goes from +1 to −1. (+1/−1) lies 6.35 eV above the valence-band top and 1.79 eV below the conduction-band bottom. It takes more than one electron at once (negative U), and there the charge 0 lies 0.28 eV higher.", "Counting from the valence-band top, the study from r²SCAN's energies, in HSE06's gap of 5.9 eV, has (+1/−1) at 4.75 eV. That puts (+1/−1) 1.20 eV below HSE06's conduction-band bottom. That study's figures are by VASP.", "At a charge of +1, it has 6 O at 1.92 to 1.99 Å, where Ge had 6 O at 1.84 to 1.93 Å. At a charge of −1, it has 6 O at 2.04 to 2.33 Å, where Ge had 6 O at 1.84 to 1.93 Å, and lies 0.3 Å off the site.", "At a charge of −1, DD-RSH-CAM leaves a force of 0.9 eV/Å, net of any in the perfect cell, on an atom, so that state might gain up to some tenths of an eV by relaxing."]}, "run_times": {"this_property": ["Our DFT code, r²SCAN DFPT permittivity and Born charges with their ground state (13 atoms, 80 k-points, further k-points of its own for the field's response): 10 s on 16 vCPUs (AMD EPYC).", "Our DFT code, RPA@r²SCAN dielectric matrix at one q-point with its ground state (13 atoms, 5 k-points, 1,153 empty bands, 150 eV screening cutoff): 9 s on 16 vCPUs (AMD EPYC).", "Our DFT code, DD-RSH-CAM single point (13 atoms, 48 k-points): 17 s on 16 vCPUs (Intel Xeon Platinum 8488C).", "Our DFT code, DD-RSH-CAM's screened stand-in single point with band energies (13 atoms, 48 k-points, bands at 1 k-point): 33 s on 16 vCPUs (Intel Xeon).", "Our DFT code, r²SCAN single point (13 atoms, 80 k-points): 5 s on 4 vCPUs (Intel Xeon).", "Our DFT code, HSE06 single point with band energies (13 atoms, 48 k-points, bands at 1 k-point): 23 s on 16 vCPUs (Intel Xeon).", "Our DFT code, r²SCAN single point with band energies (13 atoms, 144 k-points, bands at 4 k-points): 9 s on 4 vCPUs (Intel Xeon Platinum 8488C).", "Our DFT code, r²SCAN DFPT Γ-point phonons, permittivity and Born charges with their ground state (13 atoms, 80 k-points, further k-points of its own for the field's response): 13 s on 16 vCPUs (AMD EPYC).", "pydefect, finite-size charge corrections, 14 runs: 1 to 3 s each on 4 vCPUs, summing to 25 s.", "Our DFT code, DD-RSH-CAM single point of a supercell, 4 runs (104 atoms, 1 k-point): from 3.1 min to 17 min (spin-polarised) on 4 vCPUs (Intel Xeon), summing to 41 min.", "Its runs, timed or not, include those on the perfect crystal, and the semilocal search for the defect's structures."]}}